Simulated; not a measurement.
{"series": "Ions by the loss of I from SiClIX, in the gas", "what_changes": "the ligand X", "about": "These values are gathered from the members' own records, and the series may have further members that aren't given here. A pair of members is compared in the methods that have both. The methods disagree on it if two put it in opposite orders, each by more than any stated margin, and it's otherwise too close to tell if one is within that margin. Signs are counted likewise. A percentage is null where the mean size is within the margin. Agreement between methods doesn't show that they're right.", "quantities": [{"quantity": "the threshold at 0 K of dissociative attachment, with the electron on what is lost, in eV", "methods_and_checks": ["A threshold is the least energy that an electron has to bring for the parts at rest, with no barrier or resonance calculated, and a negative one means that the step gives out energy. Single points in PySCF, in a triple-zeta basis with diffuse functions (quadruple zeta for CCSD(T)), on ωB97X-D3(BJ) structures, with a shared spin–orbit shift and, unless the value is vertical, zero-point energy. A member may never have been made. Each ion has the lowest form that any start reached. Other isomers weren't searched for, and may lie lower. Thresholds of attachment aren't checked against measurements."], "members": [{"member": "e⁻ + SiHClI → SiHCl + I⁻ (X = H)", "ωB97M-V": -1.22, "PBE0-D3(BJ)": -0.82, "r²SCAN-D4": -0.75, "B2GP-PLYP-D3(BJ)": -0.95, "CCSD(T)": -1.13}, {"member": "e⁻ + SiFClI → SiFCl + I⁻ (X = F)", "ωB97M-V": -1.86, "PBE0-D3(BJ)": -1.45, "r²SCAN-D4": -1.38, "B2GP-PLYP-D3(BJ)": -1.58, "CCSD(T)": -1.74}, {"member": "e⁻ + SiClBrI → SiClBr + I⁻ (X = Br)", "ωB97M-V": -1.71, "PBE0-D3(BJ)": -1.33, "r²SCAN-D4": -1.29, "B2GP-PLYP-D3(BJ)": -1.43, "CCSD(T)": -1.61}], "agreement": {"margin": 0.05, "all methods": {"on_each_member's_sign": {"agree": 3, "disagree": 0}, "on_each_pair's_order": {"agree": 3, "disagree": 0}}, "PBE0-D3(BJ) against ωB97M-V": {"on_each_member's_sign": {"agree": 3, "disagree": 0}, "on_each_pair's_order": {"agree": 3, "disagree": 0}, "mean_difference": 0.397, "mean_absolute_difference_as_percent_of_the_mean_size": 24.8, "mean_absolute_difference_in_changes_between_members_as_percent_of_their_mean_size": 4.7}, "r²SCAN-D4 against ωB97M-V": {"on_each_member's_sign": {"agree": 3, "disagree": 0}, "on_each_pair's_order": {"agree": 3, "disagree": 0}, "mean_difference": 0.457, "mean_absolute_difference_as_percent_of_the_mean_size": 28.6, "mean_absolute_difference_in_changes_between_members_as_percent_of_their_mean_size": 9.4}, "B2GP-PLYP-D3(BJ) against ωB97M-V": {"on_each_member's_sign": {"agree": 3, "disagree": 0}, "on_each_pair's_order": {"agree": 3, "disagree": 0}, "mean_difference": 0.277, "mean_absolute_difference_as_percent_of_the_mean_size": 17.3, "mean_absolute_difference_in_changes_between_members_as_percent_of_their_mean_size": 1.6}, "CCSD(T) against ωB97M-V": {"on_each_member's_sign": {"agree": 3, "disagree": 0}, "on_each_pair's_order": {"agree": 3, "disagree": 0}, "mean_difference": 0.103, "mean_absolute_difference_as_percent_of_the_mean_size": 6.5, "mean_absolute_difference_in_changes_between_members_as_percent_of_their_mean_size": 4.7}}}, {"quantity": "the threshold at 0 K of dissociative ionisation, in eV", "methods_and_checks": ["A threshold is the least energy that an electron has to bring for the parts at rest, with no barrier or resonance calculated, and a negative one means that the step gives out energy. Single points in PySCF, in a triple-zeta basis with diffuse functions (quadruple zeta for CCSD(T)), on ωB97X-D3(BJ) structures, with a shared spin–orbit shift and, unless the value is vertical, zero-point energy. A member may never have been made. Each ion has the lowest form that any start reached. Other isomers weren't searched for, and may lie lower. The check that follows covers only the members that are marked as within it. On 16 measured thresholds of dissociative ionisation (of halomethanes, three hydrides and three carbonyls), ωB97M-V is off by a mean of 0.25 eV (2.1%), which passes the limit of 3% that was set beforehand, as do its trends."], "members": [{"member": "e⁻ + SiHClI → SiHCl⁺ + I + 2 e⁻ (X = H)", "ωB97M-V": 10.84, "PBE0-D3(BJ)": 11.15, "r²SCAN-D4": 11.14, "B2GP-PLYP-D3(BJ)": 10.98, "CCSD(T)": 10.98}, {"member": "e⁻ + SiFClI → SiFCl⁺ + I + 2 e⁻ (X = F)", "ωB97M-V": 11.18, "PBE0-D3(BJ)": 11.48, "r²SCAN-D4": 11.44, "B2GP-PLYP-D3(BJ)": 11.33, "CCSD(T)": 11.31}, {"member": "e⁻ + SiClBrI → SiClBr⁺ + I + 2 e⁻ (X = Br)", "ωB97M-V": 10.65, "PBE0-D3(BJ)": 10.92, "r²SCAN-D4": 10.87, "B2GP-PLYP-D3(BJ)": 10.79, "CCSD(T)": 10.76}], "agreement": {"margin": 0.05, "all methods": {"on_each_member's_sign": {"agree": 3, "disagree": 0}, "on_each_pair's_order": {"agree": 3, "disagree": 0}}, "PBE0-D3(BJ) against ωB97M-V": {"on_each_member's_sign": {"agree": 3, "disagree": 0}, "on_each_pair's_order": {"agree": 3, "disagree": 0}, "mean_difference": 0.293, "mean_absolute_difference_as_percent_of_the_mean_size": 2.7, "mean_absolute_difference_in_changes_between_members_as_percent_of_their_mean_size": 7.5}, "r²SCAN-D4 against ωB97M-V": {"on_each_member's_sign": {"agree": 3, "disagree": 0}, "on_each_pair's_order": {"agree": 3, "disagree": 0}, "mean_difference": 0.26, "mean_absolute_difference_as_percent_of_the_mean_size": 2.4, "mean_absolute_difference_in_changes_between_members_as_percent_of_their_mean_size": 15.1}, "B2GP-PLYP-D3(BJ) against ωB97M-V": {"on_each_member's_sign": {"agree": 3, "disagree": 0}, "on_each_pair's_order": {"agree": 3, "disagree": 0}, "mean_difference": 0.143, "mean_absolute_difference_as_percent_of_the_mean_size": 1.3, "mean_absolute_difference_in_changes_between_members_as_percent_of_their_mean_size": 1.9}, "CCSD(T) against ωB97M-V": {"on_each_member's_sign": {"agree": 3, "disagree": 0}, "on_each_pair's_order": {"agree": 3, "disagree": 0}, "mean_difference": 0.127, "mean_absolute_difference_as_percent_of_the_mean_size": 1.2, "mean_absolute_difference_in_changes_between_members_as_percent_of_their_mean_size": 5.7}}}, {"quantity": "the threshold at 0 K of dissociative attachment, with the electron on what remains, in eV", "methods_and_checks": ["A threshold is the least energy that an electron has to bring for the parts at rest, with no barrier or resonance calculated, and a negative one means that the step gives out energy. Single points in PySCF, in a triple-zeta basis with diffuse functions (quadruple zeta for CCSD(T)), on ωB97X-D3(BJ) structures, with a shared spin–orbit shift and, unless the value is vertical, zero-point energy. A member may never have been made. Each ion has the lowest form that any start reached. Other isomers weren't searched for, and may lie lower. Thresholds of attachment aren't checked against measurements."], "members": [{"member": "e⁻ + SiHClI → SiHCl⁻ + I (X = H)", "ωB97M-V": 0.66, "PBE0-D3(BJ)": 0.87, "r²SCAN-D4": 0.88, "B2GP-PLYP-D3(BJ)": 0.85, "CCSD(T)": 0.68}, {"member": "e⁻ + SiFClI → SiFCl⁻ + I (X = F)", "ωB97M-V": 0.4, "PBE0-D3(BJ)": 0.62, "r²SCAN-D4": 0.68, "B2GP-PLYP-D3(BJ)": 0.59, "CCSD(T)": 0.46}, {"member": "e⁻ + SiClBrI → SiClBr⁻ + I (X = Br)", "ωB97M-V": -0.01, "PBE0-D3(BJ)": 0.21, "r²SCAN-D4": 0.24, "B2GP-PLYP-D3(BJ)": 0.17, "CCSD(T)": 0.01}], "agreement": {"margin": 0.05, "all methods": {"on_each_member's_sign": {"agree": 2, "disagree": 0, "too_close_to_tell": 1}, "on_each_pair's_order": {"agree": 3, "disagree": 0}}, "PBE0-D3(BJ) against ωB97M-V": {"on_each_member's_sign": {"agree": 2, "disagree": 0, "too_close_to_tell": 1}, "on_each_pair's_order": {"agree": 3, "disagree": 0}, "mean_difference": 0.217, "mean_absolute_difference_as_percent_of_the_mean_size": 60.7, "mean_absolute_difference_in_changes_between_members_as_percent_of_their_mean_size": 1.5}, "r²SCAN-D4 against ωB97M-V": {"on_each_member's_sign": {"agree": 2, "disagree": 0, "too_close_to_tell": 1}, "on_each_pair's_order": {"agree": 3, "disagree": 0}, "mean_difference": 0.25, "mean_absolute_difference_as_percent_of_the_mean_size": 70.1, "mean_absolute_difference_in_changes_between_members_as_percent_of_their_mean_size": 9.0}, "B2GP-PLYP-D3(BJ) against ωB97M-V": {"on_each_member's_sign": {"agree": 2, "disagree": 0, "too_close_to_tell": 1}, "on_each_pair's_order": {"agree": 3, "disagree": 0}, "mean_difference": 0.187, "mean_absolute_difference_as_percent_of_the_mean_size": 52.3, "mean_absolute_difference_in_changes_between_members_as_percent_of_their_mean_size": 1.5}, "CCSD(T) against ωB97M-V": {"on_each_member's_sign": {"agree": 2, "disagree": 0, "too_close_to_tell": 1}, "on_each_pair's_order": {"agree": 3, "disagree": 0}, "mean_difference": 0.0333, "mean_absolute_difference_as_percent_of_the_mean_size": 9.3, "mean_absolute_difference_in_changes_between_members_as_percent_of_their_mean_size": 6.0}}}]}